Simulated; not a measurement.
{"formula": "Ba3Au4Bi4", "space_group": "Immm", "property": "optical response and colour of a metal", "method": {"name": "r²SCAN+rVV10", "program": "dft", "known_error": "In our tests on 21 metals, its reflectance near 633 nm missed the measured one by 4 percentage points in the median, but by 19 to 28 in copper, TiN and AuAl₂, and in an earlier test by 38 in VN."}, "notes": ["The spectrum is that of independent particles, without local fields or spin–orbit coupling. The free electrons' damping isn't calculated, but taken as 0.1 eV. The transitions between bands are smeared by 0.1 eV, and their lifetimes, which would smooth peaks and dips, are left out.", "A reflectance is a flat surface's at normal incidence, and the colour is that of its mirror reflection in daylight. They and ε are means over polarisations. The film is free-standing and has that mean ε, and the sunlight is AM1.5G. The sphere is far smaller than the wavelength, and a value for a range is a mean over photon energy.", "r²SCAN+rVV10 puts the filled d bands of Au too high, so any transitions from them begin too low, in a true metal by some tenths of an eV.", "The lowest plasmon is taken as the first energy at which ε₁ rises through zero with an ε₂ under 2, or under 5 if that zero is sharp. The strongest peak of energy loss can lie far higher. Over 8 eV ε₁ often grazes zero, so the plasmon can be many eV wide, and another zero could have counted. Its energy hasn't been tested against measurement."], "values": {"unscreened_plasma_energy_of_free_electrons_eV": 2.17, "least_unscreened_plasma_energy_over_polarisations_eV": 1.28, "polarisation_of_plasmon_and_onset": "along a", "lowest_plasmon_eV": 10.62, "interband_onset_eV": null, "reflectance_percent": {"450 nm": 47, "550 nm": 50, "633 nm": 52, "650 nm": 52}, "permittivity_at_633_nm": {"ε1": 2.0, "ε2": 18}, "interband_ε2": {"0.5 eV": 30, "0.75 eV": 22, "1 eV": 23, "1.25 eV": 21, "1.5 eV": 20, "2 eV": 18, "3 eV": 9.6, "5 eV": 7.0}, "colour_CIELAB": {"L*": 76, "a*": 1, "b*": 3, "C*": 3}, "sunlight_absorbed_by_an_opaque_piece_percent": 51, "daylight_through_a_10_nm_film_percent": 28, "width_of_hyperbolic_range_eV": 0.17, "absorption_of_a_small_sphere_in_water_um2_per_um3": {"400 to 700 nm": 18, "700 to 1350 nm": 5.0}, "mean_interband_ε2_from_800_to_2500_nm": 23}, "structure": {"cell": {"a": 4.879, "b": 4.978, "c": 28.219}, "sites": [["Ba", "2a", 0, 0, 0], ["Ba", "4j", 0.5, 0, 0.345], ["Au", "4i", 0, 0, 0.2527], ["Au", "4j", 0.5, 0, 0.0982], ["Bi", "4i", 0, 0, 0.4456], ["Bi", "4j", 0.5, 0, 0.1966]], "relaxed_in": "r²SCAN+rVV10", "starting_structure": "a calculated one from the Alexandria database"}, "ground_state": {"method": "r²SCAN+rVV10", "program": "dft", "energy_above_hull_meV_per_atom": 73, "magnetic_order": "none"}, "notes_on_the_results": {"notes": ["The free electrons' plasma energy is 2.17 eV (2.6 along a, 2.4 along b and 1.3 along c). The plasmon is given for light polarised along a, where the crystal conducts best. That polarisation's ε₁ first rises through zero at 0.88 eV, but with an ε₂ of 7.0 that is too damped to count as a plasmon. The lowest zero that is sharp, or has little loss, is the plasmon at 10.62 eV.", "For light polarised along a, the ε₂ of the transitions between bands is already over 1 at 0.3 eV, the lowest energy that is looked at, so no onset is given. A clear window, in which it stays under 1 just above the plasmon, is looked for only where the plasmon lies under 5 eV.", "At 633 nm, by axis, ε is 9.8 + 13i along a, 4.4 + 23i along b and −8.1 + 20i along c. Depending on the polarisation, it reflects 41% along a, 53% along b and 63% along c, a contrast of 22 points.", "The absorption of a small sphere of it in water has no strong, clear peak between 0.5 and 5 eV, but rises to 67 μm² per μm³ by 5 eV. The sphere's plasmon needs ε₁ near −3.5 and a small ε₂.", "From 0.3 eV, the lowest energy that is looked at, to 0.47 eV the crystal is hyperbolic: ε₁ is negative for one polarisation and positive for another, and in both larger in size than ε₂. The loss matters least at 0.32 eV, where ε is −57 + 44i along a, −17 + 63i along b and 36 + 24i along c. Its upper end is set by the negative ε₁, and just beyond it ε is −22 + 22i along a.", "The remaining notes are on the crystal's structure and ground state.", "Spin–orbit coupling takes the ground state's density of states at the Fermi level from 0.22 to 0.28 per eV per atom."]}, "run_times": {"this_property": ["r²SCAN+rVV10 single point with independent-particle optics (11 atoms, 200 k-points, 191 bands, k·p interpolation between the k-points): 88 s on 16 vCPUs (AMD EPYC)."]}}